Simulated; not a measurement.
{"formula": "Mg4In5Bi2", "space_group": "P-1", "property": "relaxed structure and formation energy", "method": {"name": "r²SCAN", "program": "dft", "known_error": "On alloys and other crystals with few anions or none in our tests, it missed measured formation enthalpies by 0.05 eV per atom and volumes by 1.5% on average. Its competing phases and elements may have used any of our builds. Put on one zero, their energies agreed within 0.13 meV per atom in nine of ten, but about one magnetic run in fifty ended in another state."}, "notes": ["The hull is built from a list of measured and predicted phases of these elements, in the same method. Most of those were relaxed by a learned potential and then loosely by DFT, which in a few left the potential's cell as it was.", "Without spin–orbit coupling, which lowers free atoms of Tl, Pb, Bi and Po, the cohesive energy is too high.", "The states at the Fermi level are averaged over about 0.1 eV.", "A label such as Mg1 counts that element's sites, in the structure's order.", "The formation energy is relative to hcp Mg, tetragonal In and rhombohedral Bi.", "Our list of phases has no other structure of this formula, so none was compared."], "caution": "Some of these results are doubtful; see the notes after them.", "values": {"formation_energy_eV_per_atom": -0.058, "energy_above_hull_meV_per_atom": 125, "cohesive_energy_eV_per_atom": 2.19, "band_gap_eV": 0.0, "states_at_fermi_level_per_eV_per_atom": 0.38, "unenhanced_sommerfeld_coefficient_mJ_per_K2_per_mol_of_atoms": 0.9, "density_g_per_cm3": 6.34, "volume_Å3_per_atom": 25.94, "magnetic_order": "none", "formation_energy_with_spin_orbit_eV_per_atom": -0.057, "band_gap_with_spin_orbit_eV": 0.0, "states_at_fermi_level_with_spin_orbit_per_eV_per_atom": 0.4, "dimensions_of_bonding": 3, "is_polar": false, "nearest_neighbours_Å": {"Mg–In": 3.03, "Mg–Bi": 3.05, "In–In": 3.07}, "neighbours": {"Mg1": "5 In at 3.05 to 3.37 Å, 3 Bi (1 at 3.05, 1 at 3.12 and 1 at 3.29 Å) and 2 Mg at 3.28 and 3.47 Å", "Mg2": "7 In (6 at 3.03 to 3.14 and 1 at 3.58 Å), 1 Bi at 3.08 Å and 2 Mg at 3.16 and 3.28 Å", "In1": "6 Mg (2 at 3.05, 2 at 3.14 and 2 at 3.58 Å), 2 In at 3.36 Å and 2 Bi at 3.44 Å", "In2": "4 In at 3.07 to 3.20 Å, 5 Mg at 3.10 to 3.28 Å and 2 Bi at 3.31 and 3.78 Å", "In3": "4 Mg at 3.03 to 3.37 Å, 4 In at 3.10 to 3.36 Å and 2 Bi at 3.29 and 3.31 Å", "Bi": "4 Mg at 3.05 to 3.29 Å and 5 In at 3.29 to 3.78 Å"}, "lowest_mixture_of_other_formulas": [{"formula": "Mg3Bi2", "space_group": "Ia-3", "share_of_atoms": 0.455, "formation_energy_eV_per_atom": -0.324, "structure_is_from": "the Materials Project"}, {"formula": "Mg2In5", "space_group": "P4/mbm", "share_of_atoms": 0.318, "formation_energy_eV_per_atom": -0.096, "structure_is_by_analogy": true}, {"formula": "In", "space_group": "Cmce", "share_of_atoms": 0.227, "formation_energy_eV_per_atom": -0.019, "lies_below_the_elements_reference": true, "structure_is_by_analogy": true}], "energy_above_that_mixture_meV_per_atom": 125}, "structure": {"cell": {"a": 5.939, "b": 6.13, "c": 8.333, "alpha": 102.9, "beta": 83.6, "gamma": 104.85}, "sites": [["Mg", "2i", 0.0384, 0.8265, 0.6283], ["Mg", "2i", 0.4934, 0.9149, 0.1663], ["In", "1a", 0, 0, 0], ["In", "2i", 0.4503, 0.2361, 0.5073], ["In", "2i", 0.4591, 0.4003, 0.1678], ["Bi", "2i", 0.0054, 0.6361, 0.2589]], "relaxed_in": "r²SCAN", "before_relaxation": {"source": "a calculated one from the Alexandria database", "space_group": "P-1", "cell": {"a": 5.582, "b": 7.296, "c": 7.622, "alpha": 96.49, "beta": 95.26, "gamma": 103.05}, "sites": [["Mg", "2i", 0.1562, 0.752, 0.6947], ["Mg", "2i", 0.4859, 0.8508, 0.1321], ["In", "1a", 0, 0, 0], ["In", "2i", 0.3362, 0.1351, 0.4556], ["In", "2i", 0.395, 0.4197, 0.175], ["Bi", "2i", 0.0042, 0.6793, 0.2879]]}}, "notes_on_the_results": {"notes": ["DFT reaches this structure both by itself and after a learned potential has taken the relaxation's first steps. No distortion of lower symmetry was looked for, except any that an order of spins or orbitals brings, so the crystal may be unstable against one.", "The values with spin–orbit coupling rest on a further run, with no atom moved. All the others leave it out. The coupling's change in the states at the Fermi level is only rough, above all near a band's edge, since its tetrahedra aren't corrected for the bands' curvature.", "The crystal's relaxation moved far from the starting structure.", "No moments survive from a start with parallel spins."]}, "run_times": {"relaxation_and_ground_state": ["The learned potential PET-MAD, first guess at the structure, which DFT may not use (11 atoms): 19 s on 4 vCPUs (Intel Xeon).", "r²SCAN single point, 2 runs (11 atoms, 36 k-points, spin-polarised): 20 to 25 s each on 4 vCPUs (AMD EPYC).", "r²SCAN single point, 3 runs (11 atoms): from 7 s (120 k-points, light settings) to 17 s (336 k-points) on 16 vCPUs (AMD EPYC), summing to 32 s.", "r²SCAN relaxation, 8 runs (11 atoms): from 11 s (60 k-points, 6 steps) to 61 s (140 k-points, 17 steps) on 16 vCPUs (AMD EPYC), summing to 4.7 min.", "r²SCAN single point with band energies (11 atoms, 168 k-points, bands at 445 k-points): 26 s on 16 vCPUs (AMD EPYC).", "r²SCAN single point with density of states (11 atoms, 75 k-points, 600-point k-mesh for the density of states): 14 s on 16 vCPUs (AMD EPYC).", "r²SCAN+SOC single point with density of states (11 atoms, 75 k-points, 600-point k-mesh for the density of states): 54 s on 16 vCPUs (AMD EPYC).", "Together these used 1.9 vCPU-hours."]}}